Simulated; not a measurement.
{"formula": "Ni2TiIn", "space_group": "Fm-3m", "property": "relaxed structure and ground state", "method": {"name": "r²SCAN", "program": "dft", "in_general": "The crystal is relaxed with density functional theory in a plane-wave PAW code, using r²SCAN, a meta-GGA functional, with spin. DFT starts from a learned potential's guess (PET-MAD or PET-OMat) where that lies near the starting structure, and from the starting structure too where the guess goes far. A few collinear magnetic orders are tried wherever a moment survives, and the relaxation keeps the starting symmetry unless such an order lowers it. All this is at 0 K, for perfectly ordered crystals, without zero-point energy, spin–orbit coupling, a Hubbard U or long-range dispersion forces."}, "structure": {"cell": {"a": 6.067}, "sites": [["Ni", "8c", 0.25, 0.25, 0.25], ["Ti", "4a", 0, 0, 0], ["In", "4b", 0.5, 0.5, 0.5]], "relaxed_in": "r²SCAN", "starting_structure": "a calculated one from the Materials Project", "before_relaxation": {"space_group": "Fm-3m", "cell": {"a": 6.126}, "sites": [["Ni", "8c", 0.25, 0.25, 0.25], ["Ti", "4a", 0, 0, 0], ["In", "4b", 0.5, 0.5, 0.5]]}}, "values": {"volume_Å3_per_atom": 13.95, "density_g_per_cm3": 8.33, "formation_energy_eV_per_atom": -0.369, "cohesive_energy_eV_per_atom": 4.47, "band_gap_eV": 0.0, "magnetic_order": "none"}, "notes_on_the_results": {"notes": ["Relaxed Ni₂TiIn: space group Fm-3m, 4 atoms in the primitive cell, 13.95 Å³ per atom, 8.33 g/cm³", "Neighbours: Ni has 4 Ti at 2.63 Å, 4 In at 2.63 Å and 6 Ni at 3.03 Å. Ti has 8 Ni at 2.63 Å and 6 In at 3.03 Å. In has 8 Ni at 2.63 Å and 6 Ti at 3.03 Å.", "Formation energy: −0.369 eV per atom, from ferromagnetic fcc Ni (space group Fm-3m), ω-Ti (space group P6/mmm, lower in r²SCAN than its usual form) and tetragonal In (space group I4/mmm).", "Magnetism: no moments. No lower state came from starting with parallel or opposed spins.", "Band gap (r²SCAN): none, so it is a metal. The density of states at the Fermi level, averaged over about 0.1 eV, is 0.87 per eV per atom."]}, "run_times": {"this_calculation": ["r²SCAN single point, 14 runs: from 3 s (4 atoms, 8×8×8 k-mesh, light settings) to 17 s (8 atoms, 256 k-points, spin-polarised, light settings) on 4 vCPUs, summing to 1.8 min.", "r²SCAN single point (8 atoms, 256 k-points, spin-polarised, light settings): 3 s on 16 vCPUs (AMD EPYC).", "r²SCAN relaxation (4 atoms, 9×9×9 k-mesh, 5 steps): 9 s on 4 vCPUs (Intel Xeon Platinum 8259CL).", "r²SCAN relaxation (4 atoms, 16×16×16 k-mesh, 2 steps): 7 s on 16 vCPUs (Intel Xeon).", "r²SCAN single point with band energies (4 atoms, 9×9×9 k-mesh, bands at 132 k-points): 5 s on 4 vCPUs (Intel Xeon 6975P-C).", "Together these used 11 vCPU-minutes."]}}